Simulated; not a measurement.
{"formula": "Ca2CuZn2P3", "space_group": "P6_3/mmc", "property": "point defect", "of": {"defect": "Eu on Ca's site"}, "method": {"name": "r²SCAN supercell at one k-point, searched from several starting structures in PBEsol, corrected for its size, and set against HSE06's band edges", "program": "VASP 6.6.1, with our DFT code for the band edges and the permittivity, and pydefect 0.10.1 for the correction", "known_error": "Levels of a 4f shell weren't checked against measurement, but in r²SCAN Eu's lay 1.1 and 2.9 eV nearer the valence band, in two crystals, than an empirical model of spectra puts them; formation energies were 0.5 eV off for Schottky and Frenkel pairs, nearly all in halides, and a like calculation of neutral oxygen vacancies was 0.8 eV off."}, "notes": ["Charges from +1 to −1 were calculated, in a supercell of 112 atoms whose images lie 10.6 Å apart. There, at one mean-value k-point, away from Γ, VASP relaxed ten defect structures with PBEsol, and then, with r²SCAN, the best at each charge that the defect held. A relaxation stops, often at its first step in the second functional, once it is predicted to gain under 4 meV more in the first or 8 meV in the second, and that gain is counted. One that runs out of steps may have up to 50 meV left. The size correction (after Kumagai and Oba) uses a static permittivity of 16 to 20 by axis.", "Where Eu has a partly filled d or f shell, its levels are less sure, since r²SCAN misplaces such a shell. Spin–orbit coupling is left out, though it is strong in the f shell of Eu."], "caution": "The crystal's structure or ground state is in some doubt; see the notes after the results.", "structure": {"cell": {"a": 4.015, "c": 21.465}, "sites": [["Ca", "4e", 0, 0, 0.1586], ["Cu", "2c", "1/3", "2/3", 0.25], ["Zn", "4f", "1/3", "2/3", 0.5424], ["P", "2d", "1/3", "2/3", 0.75], ["P", "4f", "1/3", "2/3", 0.0749]], "relaxed_in": "r²SCAN", "starting_structure": "a measured one from the Crystallography Open Database"}, "values": {"host_band_gap_eV": 0.88, "stable_charges": [0], "transition_levels": [], "formation_energy_with_fermi_level_at_valence_band_top_eV": {"+1": 0.35, "0": 0.02}, "formation_energy_with_fermi_level_in_mid_gap_eV": 0.02, "growth_for_these_energies": {"favours_the_defect": "most", "chemical_potentials_from_elements_at_0_K_eV": {"Eu": -1.74, "Ca": -1.66}, "in_equilibrium_with": ["solid Eu₂CuZn₂P₃ (structure by analogy)"]}, "unpaired_electrons": {"0": 7}}, "ground_state": {"method": "r²SCAN", "program": "our DFT code", "energy_above_hull_meV_per_atom": 0, "magnetic_order": "none"}, "notes_on_the_results": {"notes": ["Aligned by the mean electrostatic potential, HSE06's valence-band top lies 0.30 eV below r²SCAN's, and its conduction-band bottom 0.14 eV above r²SCAN's, whose gap is 0.44 eV with the supercell's settings. Unless it is said below, a deep level stays put while those edges move, so its depth changes by that edge's shift.", "The defect is neutral at every Fermi level, with no level in the gap. No positive state was found to be stable in the gap (though the crossing (+1/0) lies only 0.33 eV inside the valence band).", "At a charge of 0, with seven unpaired electrons and 98% of the atoms' spin on one Eu, it has 6 P at 2.94 to 3.08 Å, 3 Cu at 3.07 Å and 3 Zn at 3.38 Å, where Ca had 6 P at 2.93 to 3.04 Å, 3 Cu at 3.04 Å and 3 Zn at 3.40 Å.", "At a charge of +1, where it isn't stable, the last carriers may be the band's own, which only so small a cell holds near the defect. Each charge's spin was set by Hund's rule. Only the nearest neighbours are listed, so longer bonds may be left out.", "The remaining notes are on the crystal's structure and ground state.", "In r²SCAN, a gap as narrow as this crystal's is often half the real one, or less."]}, "run_times": {"this_property": ["Our DFT code, r²SCAN single point (16 atoms, 72 k-points): 12 s on 4 vCPUs (AMD EPYC).", "Our DFT code, HSE06 single point with band energies (16 atoms, 98 k-points, bands at 1 k-point): 2.2 min on 16 vCPUs (AMD EPYC).", "Our DFT code, r²SCAN single point with band energies (16 atoms, 98 k-points, bands at 4 k-points): 12 s on 4 vCPUs (AMD EPYC).", "Our DFT code, r²SCAN DFPT Γ-point phonons, permittivity and Born charges with their ground state (16 atoms, 162 k-points, further k-points of its own for the field's response): 1.8 min on 16 vCPUs (AMD EPYC).", "pydefect, finite-size charge corrections, 9 runs: 2 to 4 s each on 4 vCPUs, summing to 24 s.", "Its runs, timed or not, include those on the perfect crystal, and any on an element, but not those behind its hull of competing phases."]}}